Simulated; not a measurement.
{"formula": "C9H12ClN3O3Zn", "space_group": "P-1", "property": "band gap", "method": {"name": "HSE06, without phonons or spin–orbit coupling, but for the values that name the coupling", "program": "dft", "known_error": ""}, "structure": {"cell": {"a": 6.765, "b": 8.067, "c": 11.442, "alpha": 72.9, "beta": 79.5, "gamma": 77.1}, "sites": [["N", "2i", 0.0118, 0.1527, 0.3028], ["N", "2i", 0.0643, 0.0806, 0.1177], ["N", "2i", 0.0947, 0.164, 0.3994], ["H", "2i", 0.0889, 0.8983, 0.8861], ["H", "2i", 0.139, 0.7919, 0.7077], ["H", "2i", 0.1623, 0.0254, 0.0544], ["H", "2i", 0.1857, 0.715, 0.5336], ["H", "2i", 0.1768, 0.5118, 0.2001], ["H", "2i", 0.1789, 0.3937, 0.8555], ["H", "2i", 0.2604, 0.5899, 0.3748], ["H", "2i", 0.4077, 0.7337, 0.1179], ["H", "2i", 0.3723, 0.6333, 1.006], ["H", "2i", 0.4413, 0.218, 0.7382], ["H", "2i", 0.4416, 0.9521, 0.8854], ["H", "2i", 0.4005, 0.2833, 1.0094], ["Zn", "2i", 0.4071, 0.1015, 0.3773], ["C", "2i", 0.0247, 0.7631, 0.5205], ["C", "2i", 0.0398, 0.2655, 0.5835], ["C", "2i", 0.0607, 0.5906, 0.2498], ["C", "2i", 0.1075, 0.6353, 0.3478], ["C", "2i", 0.1379, 0.3559, 0.781], ["C", "2i", 0.1413, 0.0861, 0.2152], ["C", "2i", 0.2412, 0.2063, 0.6179], ["C", "2i", 0.2861, 0.257, 0.7158], ["C", "2i", 0.4351, 0.7382, 0.0202], ["O", "2i", 0.3285, 0.0346, 0.2279], ["O", "2i", 0.3388, 0.9063, 0.9512], ["O", "2i", 0.3836, 0.1065, 0.5591], ["Cl", "2i", 0.4425, 0.6672, 0.7319]], "relaxed_in": "r²SCAN+rVV10", "starting_structure": "a measured one from the Crystallography Open Database"}, "values": {"band_gap_eV": 3.2, "gap_type": "direct", "valence_top_at": "Γ", "conduction_bottom_at": "Γ", "least_direct_gap_eV": 3.2, "band_gap_with_spin_orbit_eV": 3.2}, "ground_state": {"method": "r²SCAN+rVV10", "program": "dft", "energy_above_hull_meV_per_atom": 196, "band_gap_eV": 2.46, "magnetic_order": "none"}, "notes_on_the_results": {"notes": ["Spin–orbit coupling doesn't change the gap in r²SCAN on this structure, and so is taken not to change HSE06's.", "The remaining notes are on the crystal's structure and ground state.", "Its volume ends 9% smaller than in the measured structure from which it began. The calculation leaves out thermal and zero-point expansion."]}, "run_times": {"this_property": ["HSE06 single point with band energies (58 atoms, 18 k-points, bands at 6 k-points): 47 s on 32 vCPUs (Intel Xeon).", "r²SCAN single point, 2 runs (58 atoms): 9 s (18 k-points) and 20 s (72 k-points) on 16 vCPUs (AMD EPYC).", "r²SCAN single point with band energies, 2 runs (58 atoms, 18 k-points): 10 s (bands at 15 k-points) and 22 s (bands at 94 k-points) on 16 vCPUs (AMD EPYC).", "r²SCAN+SOC single point with band energies (58 atoms, 18 k-points, with a search for the band edges over many further k-points): 22 s on 16 vCPUs (AMD EPYC).", "Together these used 47 vCPU-minutes.", "Of these, the runs added for a study of the band edges with spin–orbit coupling (methods run: r²SCAN, r²SCAN+SOC) used 22 vCPU-minutes.", "A calculation may also rest on runs that weren't added for it."]}}